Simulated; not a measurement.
{"subject": "Segregation of Th to the coherent interface of Ir(111) with Ru(0001)", "series": ["Guests at the coherent interface of Ir(111) with Ru(0001), in which the guest changes", "Th at the interfaces of Ir (fcc), in which the other material or the faces that meet changes"], "method": "Plane-wave PAW r²SCAN, at a cutoff of 570 eV, with no spin–orbit coupling, zero-point energy or entropy. The periodic cell has 120 sites and one guest for every 0.77 nm² of the interface, 9.4 Å from its images. Its size is fixed, and its second interface, whose atoms are held, is 13.3 Å away across the Ir. The learned potential PET-MAD proposed forms at the interface from 16 starts. r²SCAN relaxed 2 of those forms, mostly the likeliest to be lowest. The perfect crystal, in a cell of 108 sites, was searched likewise. The starts had the guest both on sites and in holes, and an atom that it replaces goes to the perfect crystal. A guest beside a vacancy wasn't tried, and a large one may lie lower there. Nor was it tried on the sites of the Ru or inside that, where it may lie lower. Relaxations ran to 0.015 eV/Å, looser than the program's default, on 6 k-points with a Gaussian smearing of 0.25 eV. Each energy is a single point on 36 k-points, at a smearing of 0.15 eV, with a search for lower electronic states, extrapolated to no smearing. In those the program solves a few k-points and interpolates to the rest, which isn't its default, and the search's trials take a coarser mesh. The other cells' meshes are about as dense. The other methods are such single points on r²SCAN's lowest structures, scaled to their own volume of Ir: PBEsol (360 eV, lengths × 0.9959) and RPBE (360 eV, lengths × 1.011). Neighbours are an element's atoms up to 1.25 times as far as its nearest. A segregation energy is a form's energy less that of the guest's lowest form in the perfect crystal, so a negative one means that the interface binds it. Whether the guest would dissolve or precipitate isn't tested.", "known_errors": "In our tests on 6 cases at interfaces, twice the area moved the lowest segregation energy by 0.04 eV on average (8% of the mean size, and at most 0.11 eV), and the change in the work of separation by 0.07 eV on average (8% of the mean size, and at most 0.18 eV). Harder searches on other potentials found a form over 0.05 eV lower, in the bulk or at the interface, in none of 20 random cases, and on the faces in 4 of 20. None of those tests had a compound wire or SiO2. ", "lab_check": "Too few measurements could be compared to pass or fail our segregation energies at interfaces. Against the only one, a loosely measured enthalpy at Al's interface with Al₂O₃, r²SCAN bound the guest too weakly, by 57% of the measured size.", "clean_interface": {"method": "r²SCAN", "surface_cells_of_wire_and_partner": [1, 1], "angle_between_their_shortest_lattice_vectors_deg": 0.0, "wire_strain_percent": 0, "partner_principal_strains_percent": [0.5, 0.5], "wire_thickness_A": 13.3, "partner_thickness_A": 8.5, "wire_atoms_in_a_full_layer": 12, "wire_atoms_added_at_the_interface": 0, "wires_outer_layers": [{"atoms": 12, "spacing_from_the_partners_first_layer_A": 2.17}], "pairs_across_the_interface": {"Ir-Ru": {"shortest_A": 2.68, "within_3.44_A": {"pairs_per_nm2": 46.9, "mean_A": 2.68}}}, "work_of_separation_J_m2": 5.48, "work_of_parting_one_layer_within_the_wire_J_m2": 4.76, "found_by": "learned potentials' searches over translations and the number of the wire's atoms, with the lowest forms relaxed in r²SCAN. The orientation and termination were chosen, and the interface was kept sharp."}, "in_the_perfect_crystal": [{"form": "in place of Ir", "r²SCAN": {"site_without_the_guest": {"neighbours": "12 Ir at a mean 2.72 Å", "Voronoi_volume_A3": 14.2}, "guest_to_neighbours_A": {"Ir": [2.81, 2.81, 2.81, 2.81, 2.81, 2.81, 2.81, 2.81, 2.81, 2.81, 2.81, 2.81]}, "guest_Voronoi_volume_A3": 15.7, "largest_move_of_the_host_A": 0.09, "guest_Bader_charge_e": 1.69}}], "at_the_interface": [{"form": "in place of Ir, 3.3 Å from the plane", "such_places_per_nm2": 15.62, "r²SCAN": {"site_without_the_guest": {"neighbours": "12 Ir at a mean 2.72 Å", "Voronoi_volume_A3": 14.3}, "guest_to_neighbours_A": {"Ir": [2.79, 2.79, 2.79, 2.79, 2.79, 2.79, 2.83, 2.83, 2.83, 2.84, 2.84, 2.84]}, "guest_Voronoi_volume_A3": 15.7, "largest_move_of_the_host_A": 0.12, "guest_Bader_charge_e": 1.67, "segregation_energy_eV": 0.0}}, {"form": "in place of Ir, 1.1 Å from the plane", "such_places_per_nm2": 15.62, "r²SCAN": {"site_without_the_guest": {"neighbours": "3 Ru at a mean 2.68 Å and 9 Ir at a mean 2.73 Å", "Voronoi_volume_A3": 14.1}, "guest_to_neighbours_A": {"Ru": [2.76, 2.76, 2.76], "Ir": [2.8, 2.8, 2.8, 2.8, 2.81, 2.81, 2.87, 2.87, 2.87]}, "guest_Voronoi_volume_A3": 15.6, "largest_move_of_the_host_A": 0.12, "guest_Bader_charge_e": 1.57, "segregation_energy_eV": 0.36}}], "lowest_form": {"segregation_energy_eV": {"r²SCAN": 0.0, "PBEsol": -0.03, "RPBE": 0.01}, "agreement": "In r²SCAN, PBEsol and RPBE the value is within 0.05 eV of zero."}, "cohesion": {"method": "The cell is parted between its two materials by 13 Å of vacuum, with a dipole correction, and relaxed. The change in the work of separation is the guest's energy on the faces less that in its lowest form at the interface (Rice and Wang's measure), so a positive one strengthens it and a negative one embrittles it. This is ideal brittle parting, with no plasticity, and it matters only as far as the guest gathers there. r²SCAN relaxed 5 of the potential's forms on the faces. The two materials stay joined at the cell's second interface.", "lab_check": "This sort missed its lab check, of the sign of a guest's effect on adhesion. With the guest in the lowest form that counted on either face, r²SCAN (in some cases r²SCAN+rVV10) had the right sign in 12 of 13 cases where it lowers a measured adhesion, and in 6 of 11 where it raises one (3 of 11 before we found values on oxides' faces unsound, and stopped counting them). With the guest kept on the wire's face those were 9 of 13 and 9 of 11. Most of the measurements are loose, and a bare face can be far more reactive than a real one.", "doubts": ["Some of these results are doubtful; see the notes after them."], "with_the_guest_on_the_face_of_the_wire": {"form": "in place of Ir, 0.9 Å beyond the outermost plane of the face of Ir", "r²SCAN": {"site_without_the_guest": {"neighbours": "9 Ir at a mean 2.71 Å"}, "guest_off_that_site_A": 0.92, "guest_to_neighbours_A": {"Ir": [2.92, 2.92, 2.92, 2.92, 2.92, 2.92, 3.41, 3.41, 3.41]}, "largest_move_of_the_host_A": 0.07, "guest_Bader_charge_e": 1.86, "change_in_work_function_eV": -1.2, "segregation_energy_eV": -4.39}, "change_in_work_of_separation_eV_per_guest": {"r²SCAN": -4.39, "PBEsol": -4.2, "RPBE": -3.81}, "at_this_coverage": {"r²SCAN": {"J_m2": -0.92, "percent_of_the_clean_work": -16.7}}, "agreement": "The methods agree on the sign. In r²SCAN, PBEsol and RPBE it lowers the work of separation of the interface. They span 0.58 eV, or 13% of the largest."}, "with_the_guest_on_the_face_of_the_other_material": {"form": "added, 2.1 Å beyond the outermost plane of the face of Ru", "r²SCAN": {"guest_to_neighbours_A": {"Ru": [2.64, 2.64, 2.64]}, "largest_move_of_the_host_A": 0.1, "guest_Bader_charge_e": 1.28, "change_in_work_function_eV": -1.53, "segregation_energy_eV": -2.68}, "change_in_work_of_separation_eV_per_guest": {"r²SCAN": -2.68, "PBEsol": -2.59, "RPBE": -2.2}, "at_this_coverage": {"r²SCAN": {"J_m2": -0.56, "percent_of_the_clean_work": -10.2}}, "agreement": "The methods agree on the sign. In r²SCAN, PBEsol and RPBE it lowers the work of this parting, which isn't the easiest. They span 0.48 eV, or 18% of the largest."}, "notes_on_the_results": {"doubts": ["The clean Ir parts more easily within itself, so this isn't where the joint would break, and its own atoms may also gain by staying on the other face."]}}, "structure": {"about": "The lowest form at the interface, relaxed in r²SCAN, in Å, from the guest outwards. The interface is normal to z.", "cell": [[8.156, 4.709, 0.0], [-8.156, 4.709, 0.0], [0.0, 0.0, 21.83]], "atoms": "Th 0.00 0.00 0.00; Ir -2.79 0.00 -0.05; Ir -1.40 -2.42 -0.05; Ir -1.39 2.42 -0.05; Ir 1.40 -2.42 -0.05; Ir 2.79 0.00 -0.05; Ir 1.39 2.42 -0.05; Ir -1.41 -0.82 2.31; Ir 0.00 1.63 2.31; Ir 1.42 -0.82 2.31; Ir 0.00 -1.61 -2.34; Ir -1.40 0.81 -2.34; Ir 1.40 0.81 -2.33; Ir 0.00 -3.13 2.21; Ir -2.71 1.57 2.21; Ir 2.71 1.57 2.21; Ir -2.71 -1.57 -2.26; Ir 2.71 -1.57 -2.26; Ir 0.00 3.13 -2.26; Ru 1.37 0.79 4.42; Ru 0.00 -1.58 4.41; Ru -1.37 0.79 4.41; Ir 0.00 -4.71 -0.04; Ir -4.08 2.35 -0.04; Ir 4.08 2.35 -0.05; Ir -4.09 -0.79 2.22; Ir 4.09 -0.79 2.22; Ir -4.08 0.79 -2.27; Ir 4.09 0.79 -2.28; Ir -1.36 -0.78 -4.50; Ir 0.00 1.57 -4.50; Ir 1.36 -0.78 -4.50; Ir -5.44 0.00 -0.04; Ir 5.44 0.00 -0.04; Ru 2.74 -1.58 4.43; Ru 0.00 3.16 4.43; Ru -2.74 -1.58 4.43; Ir -2.74 1.59 -4.53; Ir 0.00 -3.17 -4.53; Ir 2.75 1.59 -4.53; Ru 4.07 0.78 4.40; Ru 2.71 3.14 4.40; Ru 1.36 -3.92 4.39; Ru -2.71 3.14 4.39; Ru -1.36 -3.92 4.39; Ru -4.08 0.78 4.39; Ir -5.43 1.56 2.22; Ir 5.43 1.56 2.22; Ir -5.43 -1.57 -2.28; Ir 5.43 -1.57 -2.28; Ir -4.07 -0.78 -4.49; Ir -2.71 -3.14 -4.49; Ir 2.72 -3.14 -4.49; Ir -1.36 3.92 -4.49; Ir 1.37 3.92 -4.49; Ir 4.08 -0.78 -4.49; Ru 0.00 1.57 6.51; Ru -1.36 -0.79 6.51; Ru 1.36 -0.79 6.51; Ir 0.00 0.00 -6.70; Ir -6.79 -0.77 2.22; Ir 6.80 -0.77 2.22; Ir -6.80 0.78 -2.28; Ir 6.80 0.78 -2.27; Ru 2.72 1.57 6.51; Ru 0.00 -3.14 6.51; Ru -2.72 1.57 6.51; Ir -2.72 0.00 -6.71; Ir -1.36 -2.35 -6.71; Ir 1.36 -2.35 -6.71; Ir -1.36 2.36 -6.71; Ir 2.72 0.00 -6.71; Ir 1.36 2.36 -6.71; Ru 4.08 -0.79 6.50; Ru -4.08 -0.79 6.50; Ir -4.07 -2.35 -6.70; Ir 4.08 -2.35 -6.70; Ir 0.00 4.71 -6.70; Ru 5.43 1.56 6.50; Ru -5.43 1.57 6.50; Ir -5.44 0.00 -6.70; Ir 5.44 0.00 -6.70; Ru 1.36 0.78 8.62; Ru -1.36 0.78 8.62; Ru 0.00 -1.57 8.62; Ir -1.36 0.78 -8.94; Ir 0.00 -1.57 -8.94; Ir 1.36 0.78 -8.94; Ru 2.72 -1.57 8.62; Ru 0.00 3.14 8.62; Ru -2.72 -1.57 8.62; Ru 6.79 -0.78 6.50; Ru -6.79 -0.78 6.50; Ir -2.72 -1.57 -8.94; Ir 2.72 -1.57 -8.94; Ir 0.00 3.14 -8.94; Ru 2.72 3.14 8.62; Ru 4.08 0.78 8.62; Ru -4.08 0.78 8.62; Ir -4.08 0.78 -8.94; Ir -1.36 -3.92 -8.94; Ir 4.08 0.78 -8.94; Ru 5.44 -1.57 8.62; Ir -5.44 -1.57 -8.94; Ir 5.44 -1.57 -8.94; Ru -1.36 -0.78 10.72; Ru 0.00 1.57 10.72; Ru 1.36 -0.78 10.72; Ru 6.80 0.78 8.62; Ru -6.80 0.78 8.62; Ru -2.72 1.57 10.72; Ru 0.00 -3.14 10.72; Ru 2.72 1.57 10.72; Ir -6.80 0.78 -8.94; Ru -2.72 -3.14 10.72; Ru -4.08 -0.78 10.72; Ru 4.08 -0.78 10.72; Ru -5.44 1.57 10.72; Ru -6.80 -0.78 10.72; Ru 6.80 -0.78 10.72"}, "run_times": ["relaxations with the learned potential PET-MAD, which propose the guest's sites, 3 runs (108 to 120 atoms): 124 to 191 s each on 16 vCPUs (AMD EPYC, Intel Xeon).", "r²SCAN relaxation, 8 runs (108 to 120 atoms): 135 to 647 s each on 8 vCPUs (AMD EPYC).", "r²SCAN single point, with a search for lower electronic states, in the DFT code, 5 runs (108 to 120 atoms): 302 to 1,782 s each on 16 vCPUs (AMD EPYC, Intel Xeon).", "PBEsol stresses of the perfect crystal, for its lattice, in the DFT code (1 atoms): 5 s on 16 vCPUs (AMD EPYC).", "PBEsol single point, with a search for lower electronic states, in the DFT code, 2 runs (108 atoms): 196 to 253 s each on 8 vCPUs (AMD EPYC).", "RPBE stresses of the perfect crystal, for its lattice, in the DFT code (1 atoms): 5 s on 16 vCPUs (AMD EPYC).", "RPBE single point, with a search for lower electronic states, in the DFT code, 2 runs (108 atoms): 175 to 264 s each on 8 vCPUs (AMD EPYC).", "PBEsol single point, with a search for lower electronic states, in the DFT code, 2 runs (120 atoms): 502 to 1,654 s each on 16 vCPUs (Intel Xeon).", "RPBE single point, with a search for lower electronic states, in the DFT code, 2 runs (120 atoms): 327 to 374 s each on 16 vCPUs (AMD EPYC, Intel Xeon).", "r²SCAN relaxation (120 atoms): 16 s on one H200.", "r²SCAN relaxation, 2 runs (120 to 121 atoms): 696 to 2,333 s each on 16 vCPUs (Intel Xeon).", "r²SCAN relaxation, 4 runs (120 to 121 atoms): 28 to 34 s each on one H100.", "r²SCAN single point, with a search for lower electronic states, in the DFT code (120 atoms): 90 s on one H200.", "r²SCAN single point, with a search for lower electronic states, in the DFT code, 3 runs (120 to 121 atoms): 100 to 113 s each on one H100.", "PBEsol single point, with a search for lower electronic states, in the DFT code, 4 runs (120 to 121 atoms): 40 to 49 s each on one H100.", "RPBE single point, with a search for lower electronic states, in the DFT code, 4 runs (120 to 121 atoms): 33 to 42 s each on one H100."]}